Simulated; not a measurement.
{"formula": "C10H8BrN", "space_group": "P2_1/c", "property": "relaxed structure and formation energy", "method": {"name": "r²SCAN+rVV10", "program": "dft", "known_error": "On molecular and organic crystals with hydrogen in our tests, none with a Hubbard U, it put 14 formation energies 0.1 eV per atom below their measured enthalpies, and made volumes 5% too small, on average. Its competing phases and elements may have used any of our builds. Put on one zero, their energies agreed within 0.13 meV per atom in nine of ten, but about one magnetic run in fifty ended in another state."}, "notes": ["The hull is built from a list of measured and predicted phases of these elements, in the same method. Most of those were relaxed by a learned potential and then loosely by DFT, which in a few left the potential's cell as it was.", "The formation energy leaves out zero-point energy, which matters with so much hydrogen, and in our tests those of compounds rich in N–H bonds lay 0.06 to 0.19 eV per atom below their measured enthalpies.", "The cohesive energy is relative to free atoms, and not to free molecules.", "An organic compound can lie far above the hull and still keep, since its bonds change only over high barriers.", "The groups are judged by their atoms' distances, and leave out bonds to metals.", "A label such as C1 counts that element's sites, in the structure's order.", "The formation energy is relative to graphite, H₂ molecules, N₂ molecules and solid Br₂.", "Our list of phases has no other structure of this formula, so none was compared.", "In a crystal of molecules, the gap in r²SCAN+rVV10 was typically 35 to 45% narrower than by G₀W₀ in our tests."], "structure": {"cell": {"a": 13.425, "b": 4.067, "c": 16.889, "beta": 118.9}, "sites": [["C", "4e", 0.0524, 0.1809, 0.1593], ["C", "4e", 0.0907, 0.2128, 0.5997], ["C", "4e", 0.1148, 0.2461, 0.7493], ["C", "4e", 0.1891, 0.0328, 0.6311], ["C", "4e", 0.2156, 0.0576, 0.7831], ["C", "4e", 0.2561, 0.5609, 0.2231], ["C", "4e", 0.2764, 0.5108, 0.3766], ["C", "4e", 0.3579, 0.7566, 0.2623], ["C", "4e", 0.3759, 0.6864, 0.412], ["C", "4e", 0.416, 0.6938, 0.8552], ["H", "4e", 0.0251, 0.5372, 0.3666], ["H", "4e", 0.0434, 0.2269, 0.0285], ["H", "4e", 0.0884, 0.1642, 0.2968], ["H", "4e", 0.244, 0.0859, 0.9195], ["H", "4e", 0.3535, 0.5615, 0.6472], ["H", "4e", 0.4239, 0.7343, 0.4841], ["H", "4e", 0.462, 0.0757, 0.2458], ["H", "4e", 0.4933, 0.5478, 0.8828], ["N", "4e", 0.406, 0.6102, 0.7131], ["Br", "4e", 0.2275, 0.5658, 0.0374]], "relaxed_in": "r²SCAN+rVV10", "before_relaxation": {"source": "a measured one from the Crystallography Open Database", "space_group": "P2_1/c", "cell": {"a": 13.669, "b": 4.158, "c": 17.022, "beta": 119.08}, "sites": [["C", "4e", 0.0573, 0.1842, 0.161], ["C", "4e", 0.0939, 0.2158, 0.6015], ["C", "4e", 0.1173, 0.2446, 0.7494], ["C", "4e", 0.1903, 0.0383, 0.633], ["C", "4e", 0.2176, 0.0591, 0.7842], ["C", "4e", 0.2573, 0.5569, 0.224], ["C", "4e", 0.2788, 0.5102, 0.3776], ["C", "4e", 0.3569, 0.7493, 0.2623], ["C", "4e", 0.3726, 0.6701, 0.414], ["C", "4e", 0.4141, 0.6983, 0.856], ["H", "4e", 0.0102, 0.5651, 0.3607], ["H", "4e", 0.0524, 0.2298, 0.0396], ["H", "4e", 0.0921, 0.1804, 0.2892], ["H", "4e", 0.25, 0.0633, 0.9152], ["H", "4e", 0.3531, 0.6114, 0.6486], ["H", "4e", 0.4134, 0.7006, 0.4772], ["H", "4e", 0.4473, 0.0681, 0.2464], ["H", "4e", 0.481, 0.5747, 0.882], ["N", "4e", 0.4053, 0.6222, 0.7132], ["Br", "4e", 0.2276, 0.5595, 0.0393]]}}, "values": {"formation_energy_eV_per_atom": -0.006, "energy_above_hull_meV_per_atom": 238, "cohesive_energy_eV_per_atom": 5.11, "band_gap_eV": 2.38, "gap_is_direct": true, "least_direct_gap_eV": 2.38, "density_g_per_cm3": 1.83, "volume_Å3_per_atom": 10.09, "magnetic_order": "none", "covalent_groups_of_non_metals_per_formula_unit": {"C10H8BrN": 1}, "dimensions_of_bonding": 0, "is_polar": false, "nearest_neighbours_Å": {"H–N": 1.01, "C–H": 1.08, "C–C": 1.37, "C–N": 1.38, "C–Br": 1.93}, "neighbours": {"C1, C2, C3, C7, C9 and C10": "1 H at 1.08 to 1.09 Å and 2 C at 1.37 to 1.41 Å (C–C–C 119 to 122°)", "C4": "2 C at 1.37 and 1.42 Å (123° apart) and 1 Br at 1.93 Å", "C5 and C6": "3 C at 1.41 to 1.44 Å", "C8": "1 N at 1.38 Å and 2 C at 1.39 and 1.44 Å", "H1, H2, H3, H4, H6 and H8": "1 C at 1.08 to 1.09 Å", "H5": "1 N at 1.01 Å, facing 1 Br at 2.36 Å (N–H···Br 126°)", "H7": "1 N at 1.02 Å, facing 1 N at 2.02 Å (N–H···N 162°)", "N": "2 H at 1.01 and 1.02 Å (113° apart) and 1 C at 1.38 Å", "Br": "1 C at 1.93 Å"}, "lowest_mixture_of_other_formulas": [{"formula": "C", "share_of_atoms": 0.45}, {"formula": "NH4Br", "space_group": "P-43m", "share_of_atoms": 0.3, "formation_energy_eV_per_atom": -0.6, "structure_is_from": "the Materials Project"}, {"formula": "CH4", "space_group": "I-43m", "share_of_atoms": 0.25, "formation_energy_eV_per_atom": -0.258, "structure_is_from": "the Materials Project"}], "energy_above_that_mixture_meV_per_atom": 238}, "measured": ["Measured at 125 K: a = 13.669 Å, b = 4.158 Å, c = 17.022 Å and β = 119.08° (Fuller et al., Acta Crystallographica E, 2008; COD 2218531). The relaxed volume is 4.5% smaller. In the measured cell, the relaxed fractional coordinates put every atom but H within 0.10 Å of its measured place, and every H within 0.22 Å. A measured place of H is often rough, above all where it was found with X-rays, which hardly see H and put it too near the atom that it is bonded to."], "notes_on_the_results": {"notes": ["DFT reaches this structure both by itself and after a learned potential has taken the relaxation's first steps. No distortion of lower symmetry was looked for, except any that an order of spins or orbitals brings, so the crystal may be unstable against one.", "The strongest bonds, judged by their lengths, form separate C₁₀H₈NBr groups, and the shortest contact between those is H–N at 2.02 Å. Between atoms other than H it is N–N at 3.00 Å.", "No moments survive from a start with parallel spins.", "The band gap is direct, at the zone-boundary point k = (0.5, 0, 0). The valence bands are as high at a point near k = (0.22, 0, 0.17), to within 0.01 eV. Here k is in the reciprocal axes of the conventional cell."]}, "run_times": {"relaxation_and_ground_state": ["The learned potential PET-MAD, first guess at the structure, which DFT may not use (80 atoms): 64 s on 4 vCPUs (AMD EPYC).", "r²SCAN+rVV10 single point, 2 runs (80 atoms, spin-polarised): 10 s (15 k-points) and 17 s (18 k-points) on 16 vCPUs (AMD EPYC).", "r²SCAN+rVV10 relaxation, 4 runs (80 atoms): from 13 s (18 k-points, 2 steps) to 24 s (15 k-points, 13 steps) on 16 vCPUs, summing to 78 s.", "r²SCAN+rVV10 single point with band energies, 3 runs (80 atoms, 18 k-points): from 11 s (bands at 19 k-points) to 23 s (bands at 39 k-points) on 16 vCPUs, summing to 47 s.", "Together these used 45 vCPU-minutes."]}}